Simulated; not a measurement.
{"formula": "Nb2Fe5GaB2", "space_group": "P4/mbm", "property": "magnetic ground state among collinear orders", "method": {"name": "r²SCAN", "program": "dft", "known_error": "On metals of V to Ni other than oxides and halides in our tests, it told rightly whether a magnet has a net moment or is an antiferromagnet in 82 of 96, made strong magnets' net moments 14% too large on average, and gave moments to 13 of 22 that have no magnetic order. Its competing phases and elements may have used any of our builds. Put on one zero, their energies agreed within 0.13 meV per atom in nine of ten, but about one magnetic run in fifty ended in another state."}, "notes": ["The moments are spins alone, and a site's is that within a sphere whose radius is about 0.4 of its atom's shortest bond.", "A label such as Fe1 counts that element's sites, in the structure's order.", "Moments that are too large can reverse the polarisation's sign, as they do in iron.", "r²SCAN puts the magnetic metals Cr, Fe and Co too low in energy beside many of their compounds, so one that has been made can seem unstable, most of all where that element is among its competing phases.", "In our tests r²SCAN made most magnetic metals' net moments too large, a few by over half. A weak moment can be several times too large, and even a large one may not be real."], "caution": "Some of these results are doubtful; see the notes after them.", "values": {"magnetic_order": "ferrimagnetic", "kind_of_order_is_decided_in_this_method": true, "net_moment_μB_per_formula_unit": 1.66, "magnetisation_T": 0.17, "site_moments_μB": {"Nb": -0.04, "Fe1": 1.31, "Fe2": [1.69, -1.41]}, "spin_polarisation_at_fermi_level_percent": -21, "list_of_orders": [{"order": "the ground state's order (spins opposed in half of the Fe1–Fe2 pairs at 2.46 Å, all of the Fe2–Fe2 pairs at 2.80 Å, none of the Fe1–Fe1 pairs at 3.03 Å and none at 6.09 Å)", "energy_meV_per_magnetic_atom": -75}, {"order": "spins opposed in half of the Fe1–Fe2 pairs at 2.46 Å, all of the Fe2–Fe2 pairs at 2.80 Å, none of the Fe1–Fe1 pairs at 3.03 Å and all at 6.09 Å", "energy_meV_per_magnetic_atom": -73}, {"order": "spins opposed in half of the Fe1–Fe2 pairs at 2.46 Å, none of the Fe2–Fe2 pairs at 2.80 Å, none of the Fe1–Fe1 pairs at 3.03 Å and none at 6.09 Å", "energy_meV_per_magnetic_atom": -45}, {"order": "spins opposed in all of the Fe1–Fe2 pairs at 2.46 Å, none of the Fe2–Fe2 pairs at 2.80 Å, none of the Fe1–Fe1 pairs at 3.03 Å and none at 6.09 Å (1.2 μB on Fe)", "energy_meV_per_magnetic_atom": -18.2}, {"order": "parallel spins (0.8 μB on Fe)", "energy_meV_per_magnetic_atom": 0}]}, "structure": {"cell": {"a": 8.609, "c": 3.026}, "sites": [["Nb", "4g", 0.178, 0.678, 0], ["Fe", "2c", 0, 0.5, 0.5], ["Fe", "8j", 0.0645, 0.2211, 0.5], ["Ga", "2a", 0, 0, 0], ["B", "4g", 0.3803, 0.8803, 0]], "relaxed_in": "r²SCAN", "starting_structure": "a calculated one from the Alexandria database"}, "ground_state": {"method": "r²SCAN", "program": "dft", "energy_above_hull_meV_per_atom": 174}, "notes_on_the_results": {"notes": ["By their coarse meshes of k-points, the list's energies can be several meV off.", "The polarisation is averaged over about 0.1 eV, and is negative since it favours the minority spin.", "Spins are opposed in half of the Fe1–Fe2 pairs at 2.46 Å and in all of the Fe2–Fe2 pairs at 2.61 Å.", "This is the lowest state found from 94 collinear starts. The list's distances and energies, per Fe, are from rougher runs with fewer k-points, on one structure close to the final one. With the two compared states relaxed and with the full k-points, this state lies 62 meV per Fe below parallel spins. The list leaves out further states, from −26 up.", "In its magnetic order, a distortion strains the crystal by up to 0.9% and shifts atoms by up to 0.05 Å, which is averaged out in the structure that is given."]}}